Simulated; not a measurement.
{"formula": "Zr6AuBi", "space_group": "Pm-3", "property": "surface energy and work function", "of": {"face": "(1 1 0)", "termination": "half a plane of AuBi, with 2 Zr at 0.99 Å beneath it as cut"}, "method": {"name": "r²SCAN on a slab", "program": "dft", "known_error": "In our r²SCAN tests, work functions were 0.2 eV too low on average and up to 0.7 (37 faces of 16 crystals), and five elements' mean surface energies within 21% of measurement; compounds' are untested."}, "notes": ["The surface stress is rough: in our test on one face of a metal, it went from 0.8 to 1.9 N/m with the mesh and the thickness.", "The cut leaves half of one plane on each side, and a face that ends in a whole plane can have very different values.", "The cut breaks 22.6 Zr–Zr (2.71 to 3.43 Å), 13.5 Zr–Au (3.11 Å) and 13.5 Zr–Bi (3.15 Å) bonds per nm², for the two new faces together.", "The slab is bare and stoichiometric. A learned potential (PET-OMat) chose its cut and starting positions, from which r²SCAN relaxed it. A reconstruction may have been missed, and no other thickness was tried.", "The values leave out spin–orbit coupling."], "values": {"surface_energy_J_per_m2": 1.7, "work_function_eV": 3.85, "tensile_surface_stress_averaged_over_directions_N_per_m": 1.6, "outer_atoms_move_out_from_slab_middle_A": {"Au": -0.45, "Bi": 0.03}}, "structure": {"cell": {"a": 5.597}, "sites": [["Zr", "6f", 0.242, 0, 0.5], ["Au", "1a", 0, 0, 0], ["Bi", "1b", 0.5, 0.5, 0.5]], "relaxed_in": "r²SCAN", "starting_structure": "a calculated one from the Alexandria database", "slab": {"atoms": 48, "thickness_A": 11.9, "surface_cell": {"a": 7.92, "b": 11.19, "gamma": 90.0}}}, "ground_state": {"method": "r²SCAN", "program": "dft", "energy_above_hull_meV_per_atom": 18, "magnetic_order": "none"}, "notes_on_the_results": {"notes": ["Another cut of this face gives 1.69 J/m², as the mean of its two sides."]}, "run_times": {"this_property": ["The learned potential PET-OMat, first guess at the structure, which DFT may not use (8 atoms): 8 s on 4 vCPUs (AMD EPYC).", "The learned potential PET-OMat, screening and relaxations of candidate slabs, 3 runs (at most 112 atoms): from 36 s (1 face) to 2.9 min (9 faces) on 16 vCPUs, summing to 4.2 min.", "r²SCAN relaxation in a fixed cell, 6 runs (cell with vacuum): from 72 s (48 atoms, 28 k-points, 7 steps) to 3.3 min (48 atoms, 20 k-points, 6 steps) on 16 vCPUs, summing to 13 min.", "r²SCAN single point, 9 runs: from 45 s (16 atoms, 600 k-points) to 3.8 min (48 atoms, 35 k-points, cell with vacuum) on 16 vCPUs (Intel Xeon), summing to 17 min.", "r²SCAN single point, 3 runs (8 atoms): from 70 s (1,200 k-points) to 2.9 min (1,218 k-points) on 4 vCPUs (Intel Xeon), summing to 5.7 min.", "Together these used 9.5 vCPU-hours.", "These runs were for 6 cuts of its faces together."]}}